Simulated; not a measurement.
{"formula": "CuSbS2", "space_group": "Pnma", "property": "the phonon spectrum, its stability, and the vibrational entropy and zero-point energy", "method": {"name": "harmonic phonons, starting from the crystal as relaxed in r²SCAN+rVV10", "program": "dft", "settings": {"functional": "PBEsol"}, "run_in": "PBEsol", "as_run": ["The crystal was first relaxed again in that method, from 20.54 to 20.00 Å³ per atom. That method has no dispersion forces, so the low modes that move whole layers, chains or molecules are unsure.", "The LO–TO splitting is from Born charges and ε∞ found by perturbation theory with PBEsol."], "by_quantity": ["standard entropy: PBEsol, harmonic, at 298 K, on the crystal relaxed again in that", "heat capacity: PBEsol, harmonic, at constant volume, at 298 K, on the crystal relaxed again in that", "highest phonon at Γ without LO–TO splitting: PBEsol, harmonic, on the crystal relaxed again in that"], "in_general": "Force constants come from frozen waves, after relaxing the crystal again if the functional is another, and the LO–TO splitting from Born charges. Anharmonicity is left out, so a structure that heat keeps stable can have imaginary modes. Soft modes depend strongly on the cell, and therefore on the functional. Nine in ten simple crystals' entropies lie within 6% of measured ones (76 tests; CRC Handbook; Robie and Hemingway, 1995). The DFT code gives the forces and Born charges. Our own scripts find the force constants and frequencies at the calculated wavevectors. phonopy interpolates between them, and the scripts sum over its modes."}, "notes": ["Dispersion: every mode's frequency in cm⁻¹ along three lines from Γ, in the reciprocal axes of the conventional cell, up to the wave that doubles the primitive cell. A point with * is interpolated. At ζ = 0 the modes have the field of a long wave along that line. On a superlattice under 10 Å across, a low mode with * can be off by half or more, as one was in HfVGe."], "caution": "Some of these results are doubtful; see the notes after them.", "structure": {"cell": {"a": 6.045, "b": 3.772, "c": 14.409}, "sites": [["Cu", "4c", 0.2458, 0.25, 0.1736], ["Sb", "4c", 0.2738, 0.25, 0.9364], ["S", "4c", 0.1216, 0.25, 0.3224], ["S", "4c", 0.378, 0.25, 0.5986]], "relaxed_in": "r²SCAN+rVV10", "starting_structure": "a measured one from the Crystallography Open Database"}, "values": {"has_no_imaginary_phonon_by_PBEsol": true, "lowest_optical_phonon_at_Γ_(negative_if_imaginary)_by_PBEsol_in_cm⁻¹": 31, "highest_phonon_at_Γ_without_the_LO_shift_by_PBEsol_in_cm⁻¹": 343, "lowest_phonon_among_the_waves_that_double_the_cell_(negative_if_imaginary)_by_PBEsol_in_cm⁻¹": 24, "most_imaginary_phonon_(negative_or_0_if_there_is_none)_by_PBEsol_in_cm⁻¹": 0, "top_of_the_phonon_spectrum_by_PBEsol_in_cm⁻¹": 343, "mean_phonon_frequency_by_PBEsol_in_cm⁻¹": 178, "ratio_of_the_lowest_phonon_gap's_upper_edge_to_its_lower_(1_if_there_is_no_gap)_by_PBEsol": 1.1, "zero-point_energy_by_PBEsol_in_meV_per_atom": 33.1, "vibrational_entropy_at_298_K_by_PBEsol_in_J/(K·mol_of_atoms)": 34.4, "harmonic_heat_capacity_at_298_K_by_PBEsol_in_J/(K·mol_of_atoms)": 23.1}, "notes_on_the_results": {"notes": ["Harmonic phonons with PBEsol, by frozen waves at 8 distinct wavevectors, interpolated by phonopy from a superlattice that is at least 7 Å across. The crystal was first relaxed again in that method, from 20.54 to 20.00 Å³ per atom. That method has no dispersion forces, so the low modes that move whole layers, chains or molecules are unsure. The LO–TO splitting is from Born charges and ε∞ found by perturbation theory with PBEsol.", "Structure in PBEsol: {\"group\": \"Pnma\", \"cell\": {\"a\": 6.011, \"b\": 3.763, \"c\": 14.142}, \"sites\": [[\"Cu\", \"4c\", 0.2471, 0.25, 0.1717], [\"Sb\", \"4c\", 0.2777, 0.25, 0.9408], [\"S\", \"4c\", 0.1221, 0.25, 0.3223], [\"S\", \"4c\", 0.375, 0.25, 0.5962]]} Neighbours: Cu has 4 S (2 at 2.26 and 2 at 2.28 Å) [CuS₄ tetrahedron]. Sb has 5 S (1 at 2.48, 2 at 2.59 and 2 at 3.04 Å) [1 more S at 3.63 Å]. S1 has 2 Cu at 2.26 Å (112° apart) and 2 Sb at 2.59 Å. S2 has 2 Cu at 2.28 Å and 3 Sb (1 at 2.48 and 2 at 3.04 Å). The shortest Cu–Sb distance is 3.27 Å, Sb–Sb 3.67 Å and Cu–Cu 3.73 Å.", "Stability: no mode is imaginary at the wavevectors that were calculated. Between them the interpolation dips to 21i cm⁻¹ in a few modes, which is probably its own error. Calculated directly at q = (0, 1/5, 0), where it gave 19i, the lowest mode is 40 cm⁻¹. A weak instability to a uniform strain can be missed. Here q is in the reciprocal axes of the conventional cell.", "At Γ the optical modes are at 31, 38, 42, 45, 53, 60, 66, 66, 66, 70, 72, 82, 91, 105, 109, 132, 133, 136, 149, 152, 153, 175, 178, 180, 189, 202, 208, 210, 228, 251, 258, 259, 263, 268, 269, 280, 287, 310, 311, 315, 318, 321, 326, 335 and 343 cm⁻¹. That is without the field of a longitudinal wave, which raises no mode above the highest. No mode elsewhere is higher.", "On the zone's boundary, where a wave doubles the cell, the lowest mode at each point is 24 cm⁻¹ at q = (0, 0, 1/2), 43 cm⁻¹ at q = (1/2, 0, 0), 43 cm⁻¹ at q = (1/2, 0, 1/2), 52 cm⁻¹ at q = (0, 1/2, 0), 56 cm⁻¹ at q = (0, 1/2, 1/2), 57 cm⁻¹ at q = (1/2, 1/2, 0) and 57 cm⁻¹ at q = (1/2, 1/2, 1/2). The softest has 65% of its kinetic energy on Sb, 19% on S and 15% on Cu, and moves the atoms mostly along b. Sb moves furthest.", "Branches, with each element's share of their kinetic energy: 24 from 0 to 159 cm⁻¹ (45% Sb, 41% Cu, 14% S); 24 from 175 to 343 cm⁻¹ (86% S). The gap between them is 16 cm⁻¹ wide, and the frequency of its upper edge is 1.10 times that of its lower edge.", "The mean frequency is 178 cm⁻¹. By element it is 125 for Cu, 104 for Sb and 242 for S. At 298 K the root-mean-square displacement along one axis, averaged over all directions, is 0.151 Å for Cu, 0.154 Å for Sb and 0.132 Å for S. No displacement here counts as a value, and each may be far off, since they rest on the longest waves, which the interpolation makes too soft.", "The zero-point energy is 33.1 meV per atom, and the vibrational free energy, with it, is −23 meV per atom at 298 K, −160 at 600 K and −400 at 1000 K. At 298 K the entropy is 34.4 and the heat capacity at constant volume 23.1 J/(K·mol of atoms), which is 93% of 3R. These leave out anharmonicity and thermal expansion.", "Along (ζ, 0, 0), ζ = 0: 0 (×3), 31, 38, 42, 45, 53, 60, 66, 66, 66, 70, 72, 82, 91, 105, 110, 132, 133, 136, 149, 152, 153, 175, 178, 180, 193, 202, 208, 210, 228, 251, 259, 263, 268, 268, 269, 280, 287, 311, 315, 318, 321, 323, 326, 335, 343; ζ = 1/4*: 29, 30, 38, 40, 45, 52, 59, 62, 63, 66, 67, 69, 70, 74, 79, 86, 94, 116, 123, 138, 142, 150, 154, 155, 176, 177, 184, 188, 203, 207, 212, 225, 250, 256, 267, 270, 270, 271, 280, 284, 311, 315, 316, 321, 323, 328, 335, 340; ζ = 1/2: 43 (×2), 44 (×2), 50 (×2), 67 (×2), 68 (×2), 74 (×2), 74 (×2), 77 (×2), 109 (×2), 131 (×2), 144 (×2), 159 (×2), 178 (×2), 185 (×2), 205 (×2), 218 (×2), 252 (×2), 272 (×2), 275 (×2), 276 (×2), 311 (×2), 317 (×2), 329 (×2), 336 (×2).", "Along (0, ζ, 0), ζ = 0: 0 (×3), 31, 38, 42, 45, 53, 66, 66, 66, 70, 72, 80, 82, 91, 105, 109, 132, 133, 136, 149, 152, 153, 175, 178, 180, 189, 208, 210, 228, 251, 258, 259, 263, 266, 268, 269, 280, 287, 310, 311, 315, 318, 321, 326, 335, 343; ζ = 1/4*: 11i, 45, 50, 50, 60, 65, 69, 74, 81, 81, 82, 84, 91, 96, 97, 98, 108, 111, 130, 132, 136, 137, 143, 145, 176, 178, 179, 181, 226, 227, 247, 253, 260, 263, 272, 272, 278, 283, 286, 288, 303, 307, 314, 318, 319, 321, 326, 329; ζ = 1/2: 52 (×2), 60 (×2), 66 (×2), 72 (×2), 80 (×2), 86 (×2), 95 (×2), 104 (×2), 120 (×2), 122 (×2), 139 (×2), 149 (×2), 182 (×2), 186 (×2), 232 (×2), 244 (×2), 262 (×2), 272 (×2), 293 (×2), 297 (×2), 304 (×2), 318 (×2), 319 (×2), 320 (×2).", "Along (0, 0, ζ), ζ = 0: 0 (×3), 31, 38, 42, 45, 53, 60, 66, 66, 66, 70, 72, 82, 91, 105, 109, 132, 133, 136, 149, 152, 153, 175, 178, 189, 201, 202, 208, 210, 228, 251, 258, 259, 263, 268, 269, 281, 287, 310, 311, 316, 318, 324, 326, 335, 343; ζ = 1/4*: 14, 14, 25, 29, 38, 39, 41, 61, 61, 61, 65, 67, 72, 73, 80, 87, 105, 107, 133, 133, 137, 147, 154, 155, 175, 177, 192, 200, 203, 209, 211, 225, 252, 258, 259, 262, 268, 269, 283, 287, 311, 312, 315, 317, 323, 325, 337, 342; ζ = 1/2: 24 (×2), 26 (×2), 40 (×2), 47 (×2), 63 (×2), 70 (×2), 72 (×2), 79 (×2), 106 (×2), 132 (×2), 142 (×2), 156 (×2), 176 (×2), 196 (×2), 206 (×2), 218 (×2), 256 (×2), 260 (×2), 268 (×2), 285 (×2), 313 (×2), 314 (×2), 324 (×2), 340 (×2)."], "on_the_method": {"caveats": ["Harmonic phonons with PBEsol, by frozen waves at 8 distinct wavevectors, interpolated by phonopy from a superlattice that is at least 7 Å across. The crystal was first relaxed again in that method, from 20.54 to 20.00 Å³ per atom. That method has no dispersion forces, so the low modes that move whole layers, chains or molecules are unsure.", "Stability: no mode is imaginary at the wavevectors that were calculated. Between them the interpolation dips to 21i cm⁻¹ in a few modes, which is probably its own error."]}}, "run_times": {"this_calculation": ["PBEsol single point, 4 runs (16 atoms): from 5 s (30 k-points) to 18 s (200 k-points) on 4 vCPUs (AMD EPYC), summing to 52 s.", "PBEsol single point, 71 runs: from 17 s (16 atoms, 192 k-points) to 5.3 min (80 atoms, 40 k-points) on 16 vCPUs, summing to 77 min.", "PBEsol relaxation (16 atoms, 56 k-points, 12 steps): 1.7 min on 4 vCPUs (AMD EPYC).", "PBEsol relaxation (16 atoms, 120 k-points, 2 steps): 8 s on 16 vCPUs (AMD EPYC).", "PBEsol single point with band energies (16 atoms, 80 k-points, bands at 99 k-points): 10 s on 16 vCPUs (AMD EPYC).", "PBEsol single point with band energies, 2 runs (16 atoms, 80 k-points): 12 s (bands at 22 k-points) and 13 s (bands at 24 k-points) on 4 vCPUs (AMD EPYC).", "PBEsol DFPT permittivity and Born charges with their ground state (16 atoms, 80 k-points, 448-point k-mesh for the field's response in a reduced basis): 3.4 min on 16 vCPUs (Intel Xeon).", "phonopy, phonon spectrum and thermal properties from given force constants (16 atoms): 3 s on 4 vCPUs (AMD EPYC).", "phonopy, phonon dispersion from given force constants (16 atoms): 1 s on 4 vCPUs (AMD EPYC).", "Together these used 22 vCPU-hours."]}}